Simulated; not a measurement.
{"formula": "BaMg2CoGa", "space_group": "P4/mmm", "property": "plasma frequency and Fermi velocity", "method": {"name": "r²SCAN", "program": "The DFT code and BoltzTraP2 26.3.1", "known_error": "In our tests on 28 metals, its plasma frequencies missed the measured ones by 13% in the median and were mostly too high, most of all in the magnets Fe and FeSn, at 1.7 and 2.6 times the measured."}, "notes": ["BoltzTraP2 interpolated the bands from 550 irreducible k-points. The sums over the Fermi surface are at 300 K, without spin–orbit coupling. The plasma frequency is Drude's, unscreened. All electrons are taken to have one mean free path λ, which isn't calculated. Correlations that make electrons heavier are left out.", "These are the figures of the magnetic order that is given, and can change much with that order.", "The remaining notes are on the crystal's structure and ground state.", "r²SCAN puts the magnetic metals Cr, Fe and Co too low in energy beside many of their compounds, so one that has been made can seem unstable, most of all where that element is among its competing phases."], "caution": "The crystal's structure or ground state is in some doubt; see the notes after the results.", "values": {"plasma_frequency_eV": 2.06, "rms_fermi_velocity_1e5_m_per_s": 3.55, "resistivity_times_mean_free_path_1e-16_ohm_m2": 45.0, "lowest_plasma_frequency_eV": 1.87, "highest_plasma_frequency_eV": 2.39, "resistivity_times_mean_free_path_along_best_axis_1e-16_ohm_m2": 31.8, "resistivity_times_mean_free_path_along_worst_axis_1e-16_ohm_m2": 56.8}, "structure": {"cell": {"a": 5.005, "c": 4.737}, "sites": [["Ba", "1a", 0, 0, 0], ["Mg", "2e", 0, 0.5, 0.5], ["Co", "1d", 0.5, 0.5, 0.5], ["Ga", "1c", 0.5, 0.5, 0]], "relaxed_in": "r²SCAN", "starting_structure": "a calculated one from the Alexandria database"}, "ground_state": {"method": "r²SCAN", "program": "dft", "energy_above_hull_meV_per_atom": 140, "magnetic_order": "antiferromagnetic"}, "notes_on_the_results": {"notes": ["The plasma frequency is 1.87 eV in the ab plane and 2.39 along c, with a root mean square of 2.06. On their own k-mesh, these sums have 0.31 states per eV and atom at the Fermi level.", "The resistivity times λ is 56.8 × 10⁻¹⁶ Ω m² in the ab plane and 31.8 along c, with a harmonic mean of 45.0.", "The remaining notes are on the crystal's structure and ground state.", "Only some starts reach its moments, and DFT often gives such a metal moments that the real one lacks, so this one's may not be real."]}, "run_times": {"this_property": ["r²SCAN single point with band energies, 7 runs (10 atoms, 7×7×7 k-mesh, spin-polarised): from 11 s (bands at 40 k-points) to 40 s (bands at 320 k-points) on 16 vCPUs (AMD EPYC), summing to 3.1 min.", "BoltzTraP2, band interpolation and Boltzmann transport, 4 runs (10 atoms, 10 bands): from 4 s (102 irreducible k-points) to 22 s (550 irreducible k-points) on 4 vCPUs, summing to 43 s.", "Together these used 52 vCPU-minutes."]}}